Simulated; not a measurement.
{"formula": "Ni4RuGa5", "space_group": "P4/mmm", "property": "optical response and colour of a metal", "method": {"name": "r²SCAN", "program": "dft", "known_error": "In our tests on 21 metals, its reflectance near 633 nm missed the measured one by 4 percentage points in the median, but by 19 to 28 in copper, TiN and AuAl₂, and in an earlier test by 38 in VN."}, "notes": ["The spectrum is that of independent particles, without local fields or spin–orbit coupling. The free electrons' damping isn't calculated, but taken as 0.1 eV. The transitions between bands are smeared by 0.1 eV, and their lifetimes, which would smooth peaks and dips, are left out.", "A reflectance is a flat surface's at normal incidence, and the colour is that of its mirror reflection in daylight. They and ε are means over polarisations. The film is free-standing and has that mean ε, and the sunlight is AM1.5G. The sphere is far smaller than the wavelength, and a value for a range is a mean over photon energy.", "The lowest plasmon is taken as the first energy at which ε₁ rises through zero with an ε₂ under 2, or under 5 if that zero is sharp. The strongest peak of energy loss can lie far higher. Over 8 eV ε₁ often grazes zero, so the plasmon can be many eV wide, and another zero could have counted. Its energy hasn't been tested against measurement."], "structure": {"cell": {"a": 2.952, "c": 14.088}, "sites": [["Ni", "2g", 0, 0, 0.2057], ["Ni", "2g", 0, 0, 0.4006], ["Ru", "1a", 0, 0, 0], ["Ga", "1d", 0.5, 0.5, 0.5], ["Ga", "2h", 0.5, 0.5, 0.1049], ["Ga", "2h", 0.5, 0.5, 0.3035]], "relaxed_in": "r²SCAN", "starting_structure": "a calculated one from the Alexandria database"}, "values": {"unscreened_plasma_energy_of_free_electrons_eV": 5.46, "least_unscreened_plasma_energy_over_polarisations_eV": 3.94, "polarisation_of_plasmon_and_onset": "across c", "lowest_plasmon_eV": 19.15, "interband_onset_eV": null, "reflectance_percent": {"450 nm": 38, "550 nm": 47, "633 nm": 49, "650 nm": 49}, "permittivity_at_633_nm": {"ε1": -0.74, "ε2": 14}, "interband_ε2": {"0.5 eV": 56, "0.75 eV": 43, "1 eV": 21, "1.25 eV": 14, "1.5 eV": 12, "2 eV": 14, "3 eV": 9.2, "5 eV": 10}, "plasmonic_quality_−ε1/ε2_at_633_nm": 0.05, "colour_CIELAB": {"L*": 74, "a*": -1, "b*": 10, "C*": 10}, "sunlight_absorbed_by_an_opaque_piece_percent": 41, "daylight_through_a_10_nm_film_percent": 35, "width_of_hyperbolic_range_eV": 0.0, "absorption_of_a_small_sphere_in_water_um2_per_um3": {"400 to 700 nm": 21, "700 to 1350 nm": 7.8}, "mean_interband_ε2_from_800_to_2500_nm": 28}, "ground_state": {"method": "r²SCAN", "program": "dft", "energy_above_hull_meV_per_atom": 45, "magnetic_order": "none"}, "notes_on_the_results": {"notes": ["The free electrons' plasma energy is 5.46 eV (6.1 across c and 3.9 along c). The plasmon is given for light polarised across c, where the crystal conducts best. That polarisation's ε₁ first rises through zero at 2.61 eV, but with an ε₂ of 9.8 that is too damped to count as a plasmon. The lowest zero that is sharp, or has little loss, is the plasmon at 19.15 eV.", "Up to 8 eV, the mean ε₂ of the transitions between bands has a local peak of 14 at 6.1 eV. For light polarised across c, the ε₂ of the transitions between bands is already over 1 at 0.3 eV, the lowest energy that is looked at, so no onset is given. A clear window, in which it stays under 1 just above the plasmon, is looked for only where the plasmon lies under 5 eV.", "At 633 nm, by axis, ε is −2.0 + 14i across c and 1.7 + 15i along c. Depending on the polarisation, it reflects 51% across c and 47% along c, a contrast of 3 points by the unrounded values.", "Between 0.5 and 5 eV, a small sphere of it in water absorbs with its most prominent peak at 3.60 eV, where its cross-section for each volume is 29 μm² per μm³ and ε is 2.8 + 7.5i for the polarisation that absorbs most. The sphere's plasmon needs ε₁ near −3.5 and a small ε₂.", "From 1.68 eV to 2.03 eV, ε₁ is negative for one polarisation and positive for another, and that is the widest of several such stretches. But to count as hyperbolic it has to be larger in size than ε₂ in both, and no such range is 0.05 eV wide. Within that stretch it comes nearest at 1.79 eV, where ε is −3.0 + 13i across c and 2.6 + 12i along c."]}, "run_times": {"this_property": ["r²SCAN single point with independent-particle optics (10 atoms, 484 k-points, 242-point k-mesh for the optics, 144 bands, k·p interpolation between the k-points): 2.1 min on 4 vCPUs (AMD EPYC)."]}}